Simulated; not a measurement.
{"formula": "ScNbB3", "space_group": "Cmcm", "property": "Bader charges", "method": {"name": "r²SCAN, with Bader's analysis of the density", "program": "our DFT code", "known_error": "In our tests on over 100 crystals, our DFT code's and VASP's mean charges of an element differed by 0.01 e in the median, and by about 0.3 e at most, in perchlorates, where our DFT code's match a calculation with all the electrons."}, "notes": ["Sites are numbered by element in the order of the structure's list, and are given only where an element's atoms differ by 0.05 e or more.", "A Bader charge is not an oxidation state: in a salt it's usually smaller, and in an alloy it also counts how the atoms share the space.", "Our own script averages the atoms' charges, and gives any maximum of the density on a bond between two like atoms of a non-metal or metalloid to those atoms.", "Electrons between the atoms, as in an electride, count as an atom's unless the density has a maximum there."], "structure": {"cell": {"a": 3.423, "b": 19.66, "c": 3.126}, "sites": [["Sc", "4c", 0, 0.07, 0.25], ["Nb", "4c", 0, 0.7965, 0.25], ["B", "4c", 0, 0.3844, 0.25], ["B", "4c", 0, 0.4773, 0.25], ["B", "4c", 0, 0.6651, 0.25]], "relaxed_in": "r²SCAN", "starting_structure": "a calculated one from the Alexandria database"}, "values": {"mean_charges_e": {"Sc": 1.58, "Nb": 1.09, "B": -0.89}, "charges_of_unlike_sites_e": {"B1": -0.83, "B2": -0.76, "B3": -1.08}, "mean_basin_volumes_Å3": {"Sc": 9.0, "Nb": 13.5, "B": 10.0}}, "ground_state": {"method": "r²SCAN", "program": "our DFT code", "energy_above_hull_meV_per_atom": 26, "magnetic_order": "none"}, "run_times": {"this_property": ["Our DFT code, r²SCAN single point with Bader charges (10 atoms, 810 k-points): 27 s on 4 vCPUs (AMD EPYC)."]}}